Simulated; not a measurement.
{"series": "Loss of I from WIₙ as a radical, in the gas", "what_changes": "the number of ligands, n", "about": "These values are gathered from the members' own records, and the series may have further members that aren't given here. A pair of members is compared in the methods that have both. The methods disagree on it if two put it in opposite orders, each by more than any stated margin, and it's otherwise too close to tell if one is within that margin. Signs are counted likewise. A percentage is null where the mean size is within the margin. Agreement between methods doesn't show that they're right.", "quantities": [{"quantity": "the reaction's enthalpy at 298 K, in kJ/mol", "methods_and_checks": ["Single points, in Gaussian bases, on PBE0-D3(BJ) structures, with shared vibrational and spin–orbit terms. CCSD(T) is in a triple-zeta basis, with MP2's correction to quadruple zeta. A member may never have been made. The check that follows covers only the members that are marked as within it. On 30 measured transition metals' bond enthalpies (nearly all to F, Cl or methyl, and none of them to Zr or Hf), ωB97M-V is off by a mean of 18 kJ/mol (4.8%), and passes the marks that were set beforehand."], "members": [{"member": "WI6", "note": "It's within the check. ωB97M-V's reaction energy is 44 kJ/mol below CCSD(T)'s 75 (both electronic), so the main value is unsure.", "ωB97M-V": 0.1, "PBE0-D3(BJ)": 62.4, "r²SCAN-D4": 77.4, "ωB97M(2)": 55.9, "CCSD(T)": 44.1}, {"member": "WI5", "note": "It's within the check. ωB97M-V's reaction energy is 33 kJ/mol below CCSD(T)'s 141 (both electronic), so the main value is unsure.", "ωB97M-V": 85.8, "PBE0-D3(BJ)": 119.6, "r²SCAN-D4": 114.0, "ωB97M(2)": 130.1, "CCSD(T)": 118.7}, {"member": "WI3", "note": "It's within the check.", "ωB97M-V": 277.6, "PBE0-D3(BJ)": 293.1, "r²SCAN-D4": 295.1, "ωB97M(2)": 299.6, "CCSD(T)": 293.2}, {"member": "WI2", "note": "It's within the check.", "ωB97M-V": 293.7, "PBE0-D3(BJ)": 302.3, "r²SCAN-D4": 303.6, "ωB97M(2)": 313.6, "CCSD(T)": 306.7}, {"member": "WI", "note": "It's within the check. In ωB97M-V the quintet of W is only 12 kJ/mol higher, which is too little to be sure of its spin.", "ωB97M-V": 270.4, "PBE0-D3(BJ)": 275.2, "r²SCAN-D4": 275.3, "ωB97M(2)": 289.4, "CCSD(T)": 275.6}], "agreement": {"margin": 4.0, "all methods": {"on_each_member's_sign": {"agree": 4, "disagree": 0, "too_close_to_tell": 1}, "on_each_pair's_order": {"agree": 10, "disagree": 0}}, "PBE0-D3(BJ) against ωB97M-V": {"on_each_member's_sign": {"agree": 4, "disagree": 0, "too_close_to_tell": 1}, "on_each_pair's_order": {"agree": 10, "disagree": 0}, "mean_difference": 25.0, "mean_absolute_difference_as_percent_of_the_mean_size": 13.5, "mean_absolute_difference_in_changes_between_members_as_percent_of_their_mean_size": 18.0}, "r²SCAN-D4 against ωB97M-V": {"on_each_member's_sign": {"agree": 4, "disagree": 0, "too_close_to_tell": 1}, "on_each_pair's_order": {"agree": 10, "disagree": 0}, "mean_difference": 27.6, "mean_absolute_difference_as_percent_of_the_mean_size": 14.9, "mean_absolute_difference_in_changes_between_members_as_percent_of_their_mean_size": 20.9}, "ωB97M(2) against ωB97M-V": {"on_each_member's_sign": {"agree": 4, "disagree": 0, "too_close_to_tell": 1}, "on_each_pair's_order": {"agree": 10, "disagree": 0}, "mean_difference": 32.2, "mean_absolute_difference_as_percent_of_the_mean_size": 17.4, "mean_absolute_difference_in_changes_between_members_as_percent_of_their_mean_size": 12.6}, "CCSD(T) against ωB97M-V": {"on_each_member's_sign": {"agree": 4, "disagree": 0, "too_close_to_tell": 1}, "on_each_pair's_order": {"agree": 10, "disagree": 0}, "mean_difference": 22.1, "mean_absolute_difference_as_percent_of_the_mean_size": 11.9, "mean_absolute_difference_in_changes_between_members_as_percent_of_their_mean_size": 12.5}}}, {"quantity": "the length of the bond that breaks, in Å", "methods_and_checks": ["Relaxed in PBE0-D3(BJ), in the DFT code. On 33 measured gas-phase bond lengths, PBE0-D3(BJ) is off by a mean of 0.009 Å (0.5%), and passes the marks that were set beforehand."], "members": [{"member": "WI6", "PBE0-D3(BJ)": 2.679}, {"member": "WI5", "PBE0-D3(BJ)": 2.655}, {"member": "WI3", "PBE0-D3(BJ)": 2.576}, {"member": "WI2", "PBE0-D3(BJ)": 2.596}, {"member": "WI", "PBE0-D3(BJ)": 2.604}]}]}